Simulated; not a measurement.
{"formula": "Ti6WCo5", "space_group": "Immm", "property": "relaxed structure and formation energy", "method": {"name": "r²SCAN", "program": "dft", "known_error": "On magnetic metals in our tests, it missed measured formation enthalpies by 0.08 eV per atom and volumes by 2% on average. Its competing phases and elements may have used any of our builds. Put on one zero, their energies agreed within 0.13 meV per atom in nine of ten, but about one magnetic run in fifty ended in another state."}, "notes": ["A learned potential took the relaxation's first steps, and DFT finished it. No distortion of lower symmetry was looked for, except any that an order of spins or orbitals brings, so the crystal may be unstable against one.", "The values with spin–orbit coupling rest on a further run, with no atom moved and the spins started along c. All the others leave it out.", "The hull is built from a list of measured and predicted phases of these elements, in the same method. Most of those were relaxed by a learned potential and then loosely by DFT, which in a few left the potential's cell as it was.", "In our tests the cohesive energies of 22 transition metals missed by 0.4 eV per atom on average, and a compound carries its elements' errors in proportion.", "The states at the Fermi level are averaged over about 0.1 eV.", "A label such as Ti1 counts that element's sites, in the structure's order.", "The formation energy is relative to ω-Ti (lower in r²SCAN than its usual form), bcc W and ferromagnetic fcc Co (lower in r²SCAN than its usual form).", "Our list of phases has no other structure of this formula, so none was compared.", "r²SCAN puts the magnetic metals Cr, Fe and Co too low in energy beside many of their compounds, so one that has been made can seem unstable, most of all where that element is among its competing phases. In our tests, the formation energies of CoSb, Co₂P, Zr₂Co, HfCo₂, FeGe, FeSi and Cr₃Si lay about 0.1 to 0.2 eV per atom above measured ones, but those of Pt's alloys with Cr or Fe (CrPt₃, FePt, FePt₃ and Fe₃Pt) lay about as far below.", "r²SCAN can give a metal moments that are too large, or that the real one lacks, and can choose the wrong order."], "values": {"formation_energy_eV_per_atom": -0.315, "energy_above_hull_meV_per_atom": 34, "cohesive_energy_eV_per_atom": 5.29, "band_gap_eV": 0.0, "states_at_fermi_level_per_eV_per_atom": 0.5, "unenhanced_sommerfeld_coefficient_mJ_per_K2_per_mol_of_atoms": 1.17, "density_g_per_cm3": 7.7, "volume_Å3_per_atom": 13.76, "magnetic_order": "ferromagnetic", "kind_of_order_is_decided_in_this_method": true, "net_moment_μB_per_formula_unit": 3.07, "formation_energy_with_spin_orbit_eV_per_atom": -0.311, "band_gap_with_spin_orbit_eV": 0.0, "states_at_fermi_level_with_spin_orbit_per_eV_per_atom": 0.49, "dimensions_of_bonding": 3, "is_polar": false, "nearest_neighbours_Å": {"Ti–Co": 2.58, "Ti–W": 2.63}, "neighbours": {"Ti1": "6 Co (2 at 2.60, 2 at 2.62 and 2 at 2.64 Å), 2 W at 2.63 Å and 6 Ti (1 at 2.97, 4 at 3.03 and 1 at 3.07 Å)", "Ti2": "7 Co (2 at 2.58, 2 at 2.61 and 3 at 2.62 Å), 1 W at 2.64 Å and 6 Ti at 2.99 to 3.04 Å", "W": "8 Ti (4 at 2.63 and 4 at 2.64 Å) and 6 Co (2 at 3.02 and 4 at 3.03 Å)", "Co1": "8 Ti (4 at 2.60 and 4 at 2.62 Å), 2 W at 3.02 Å and 4 Co at 3.04 Å", "Co2": "8 Ti (2 at 2.58, 4 at 2.62 and 2 at 2.64 Å), 4 Co (2 at 2.99 and 2 at 3.02 Å) and 2 W at 3.03 Å", "Co3": "8 Ti (2 at 2.58, 4 at 2.61 and 2 at 2.62 Å) and 6 Co (2 at 2.99, 2 at 3.02 and 2 at 3.04 Å)"}, "lowest_mixture_of_other_formulas": [{"formula": "TiCo", "space_group": "Pm-3m", "share_of_atoms": 0.833, "formation_energy_eV_per_atom": -0.408, "structure_is_from": "the Materials Project"}, {"formula": "TiW4", "space_group": "R-3m", "share_of_atoms": 0.104, "formation_energy_eV_per_atom": -0.085, "structure_is_from": "our own calculations"}, {"formula": "Ti", "share_of_atoms": 0.062}], "energy_above_that_mixture_meV_per_atom": 34}, "structure": {"cell": {"a": 4.273, "b": 6.035, "c": 12.805}, "sites": [["Ti", "4g", 0, 0.2543, 0], ["Ti", "8l", 0, 0.2482, 0.3317], ["W", "2b", 0, 0.5, 0.5], ["Co", "2c", 0.5, 0.5, 0], ["Co", "4i", 0, 0, 0.1681], ["Co", "4j", 0.5, 0, 0.3315]], "relaxed_in": "r²SCAN", "before_relaxation": {"source": "a calculated one from the Alexandria database", "space_group": "Immm", "cell": {"a": 4.259, "b": 6.032, "c": 12.757}, "sites": [["Ti", "4g", 0, 0.2557, 0], ["Ti", "8l", 0, 0.2471, 0.3313], ["W", "2b", 0, 0.5, 0.5], ["Co", "2c", 0.5, 0.5, 0], ["Co", "4i", 0, 0, 0.1683], ["Co", "4j", 0.5, 0, 0.3303]]}}, "run_times": {"relaxation_and_ground_state": ["The learned potential PET-OMat, first guess at the structure, which DFT may not use (12 atoms): 8 s on 4 vCPUs (Intel Xeon).", "r²SCAN single point, 2 runs (12 atoms, spin-polarised): 48 s (72 k-points) and 77 s (192 k-points, light settings) on 4 vCPUs (Intel Xeon).", "r²SCAN relaxation, 4 runs (spin-polarised): from 13 s (12 atoms, 243 k-points, 5 steps) to 66 s (24 atoms, 5×5×5 k-mesh, 6 steps) on 16 vCPUs (AMD EPYC), summing to 2.1 min.", "r²SCAN single point, 8 runs (12 atoms, light settings): from 17 s (192 k-points) to 70 s (192 k-points, spin-polarised) on 4 vCPUs (Intel Xeon), summing to 6.6 min.", "r²SCAN single point, 20 runs (spin-polarised): from 14 s to 89 s (both of those: 24 atoms, 96 k-points, light settings) on 16 vCPUs, summing to 13 min.", "r²SCAN single point with band energies (12 atoms, 540 k-points, bands at 220 k-points, spin-polarised): 22 s on 16 vCPUs (AMD EPYC).", "r²SCAN single point with density of states (12 atoms, 135 k-points, 1,080-point k-mesh for the density of states, spin-polarised): 15 s on 16 vCPUs (AMD EPYC).", "r²SCAN+SOC single point with density of states (12 atoms, 135 k-points, 1,080-point k-mesh for the density of states): 46 s on 16 vCPUs (AMD EPYC).", "Together these used 5.0 vCPU-hours."]}}